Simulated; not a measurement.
{"formula": "Cs3ScPu2Se6", "space_group": "C2/m", "property": "refractive index and optical absorption", "method": {"name": "r²SCAN+rVV10 by independent particles, moved to HSE06's gap, without excitons, local fields, phonons or spin–orbit coupling", "program": "dft", "known_error": "We have no test on magnets, and in our tests on 54 other crystals with direct gaps over 1.2 eV, it missed the refractive index measured below the gap by 3% on average."}, "notes": ["Spin–orbit coupling, which is left out, splits a partly filled f shell, and may change the gap and this spectrum markedly.", "The onsets share the error of HSE06's gap. We have no test on such magnets, and in our tests on four magnetic dioxides of actinides HSE06 missed the measured gap by 0.3 eV on average.", "The remaining notes are on the crystal's structure and ground state.", "A partly filled 5f shell has several states in r²SCAN, and a calculation can end in one that is up to 0.1 eV per atom above the lowest, with another gap and another ranking of the magnetic orders.", "r²SCAN puts the filled 5f levels of plutonium too high and the empty ones too low, so the real gap may be much wider than r²SCAN's.", "r²SCAN+rVV10 can choose the wrong magnetic order, or give one to a crystal that really has none."], "caution": "Some of these results are doubtful; see the notes after them.", "structure": {"cell": {"a": 7.296, "b": 12.758, "c": 8.622, "beta": 106.57}, "sites": [["Cs", "2a", 0, 0, 0], ["Cs", "4g", 0, 0.3296, 0], ["Sc", "2d", 0, 0.5, 0.5], ["Pu", "4h", 0, 0.1662, 0.5], ["Se", "4i", 0.2451, 0, 0.6859], ["Se", "8j", 0.2189, 0.3421, 0.6835]], "relaxed_in": "r²SCAN+rVV10", "starting_structure": "a calculated one from the Alexandria database"}, "values": {"refractive_index_at_long_wavelengths": 2.23, "electronic_permittivity": 4.99, "refractive_index_at_589_nm": 2.36, "refractive_index_at_589_nm_by_polarisation": {"nearly perpendicular to the ab plane": 2.2, "along b": 2.43, "at 6° from a": 2.43}, "birefringence_at_long_wavelengths": 0.157, "birefringence_at_589_nm": 0.231, "abbe_number": null, "onset_of_direct_absorption_at_1_per_μm_eV": 2.74, "onset_above_band_gap_eV": 0.75, "onset_of_direct_absorption_at_10_per_μm_eV": 3.42, "direct_absorption_at_589_nm_per_μm": 0, "efficiency_of_an_ideal_solar_cell_0.5_μm_thick_by_direct_absorption_percent": 6.0}, "ground_state": {"method": "r²SCAN+rVV10", "program": "dft", "energy_above_hull_meV_per_atom": 12, "magnetic_order": "ferromagnetic", "kind_of_order_is_decided_in_this_method": false}, "notes_on_the_results": {"notes": ["Every transition is moved up by 1.81 eV, which makes the least direct gap 2.44 eV, as in HSE06. The band gap in HSE06 is 1.98 eV, and without phonons nothing is absorbed between the two.", "The transition across r²SCAN+rVV10's least direct gap, at Γ, is forbidden or nearly so: its Kane energy 2|p|²/m is under 0.01 eV. The first transition at that point whose mean Kane energy is 1 eV or more lies 1.21 eV higher.", "Direct absorption that is under 1 per μm, but can still matter in a thick piece, begins at the least direct gap of 2.44 eV.", "Some polarisation reaches 1 per μm at 2.73 eV, and at 2.90 eV all of them do, a spread of 0.18 eV. The first polarisation lies along b and the last nearly perpendicular to the ab plane, 90° apart.", "Up to 9 eV, the mean ε₂, smoothed by 0.1 eV, has peaks of 2.3 at 3.8 eV, 5.5 at 5.2 eV and 5.2 at 6.3 eV.", "The mean index rises by 0.1356 from 656 to 486 nm, for an Abbe number of 10.0, which doesn't count, since the crystal absorbs at or near those wavelengths.", "Sunlight (AM1.5G) offers 14.9 mA/cm² above the band gap of 1.98 eV, of which a film 500 nm thick on a mirror, with no reflection at its front, absorbs 3.9 by direct transitions. With only the radiative loss of a perfect absorber with that gap, a film's efficiency would be 6.0%. With so indirect a gap a real film also absorbs with a phonon's help, as silicon does, and could be far more efficient. That is as uncertain as the absorption near the edge.", "The shift exceeds the gap that it corrects, so the strength of the absorption near the edge is uncertain. Where that absorption is strong, the index is uncertain too, even at long wavelengths. In a magnet one shift for all transitions is crude, and those within an ion's own shell, which colour many such crystals, are missing. With Pu, spin–orbit coupling could lower the edge by anything from almost nothing to about 1.2 eV, and no value from this spectrum is corrected for that. If p, d or f levels of Pu form a band edge, spin–orbit coupling mixes them, which can brighten a weak or forbidden transition, though not one that parity forbids, and can shrink the spread between polarisations. r²SCAN+rVV10 misplaces the f levels of Pu, so the transitions from or to them are unreliable.", "The remaining notes are on the crystal's structure and ground state.", "The ground state's moments on plutonium are the spins alone, without the orbital moments that spin–orbit coupling brings. The real moments on plutonium, and their order, may be quite different, or they may vanish.", "The magnetic order is undecided, since the lowest states are too close to rank with confidence.", "The gap depends on the order: in r²SCAN+rVV10 and on the same k-points, another state, with opposed spins and no net moment, has a gap that is 0.26 eV wider."]}, "run_times": {"this_property": ["HSE06 single point with band energies, with its SCF unconverged, 2 runs (12 atoms, 3×3×3 k-mesh, bands at 5 k-points, spin-polarised): 4.1 to 4.3 min each on 16 vCPUs (Intel Xeon).", "PBEsol+U single point, 2 runs (12 atoms, 8 k-points, spin-polarised): 29 to 53 s each on 4 vCPUs (Intel Xeon).", "PBEsol+U search for the lowest filling of the orbitals (12 atoms, 8 k-points, spin-polarised, light settings): 6.1 min on 4 vCPUs (Intel Xeon).", "HSE06 single point with band energies (12 atoms, 3×3×3 k-mesh, bands at 5 k-points, spin-polarised): 18 min on 16 vCPUs (Intel Xeon).", "r²SCAN+rVV10 single point with independent-particle optics, 2 runs (12 atoms, 160 k-points, spin-polarised): 60 s (1 k-point for the optics, 49 empty bands) and 11 min (96 empty bands, k·p interpolation between the k-points) on 16 vCPUs (AMD EPYC).", "Together these used 11 vCPU-hours."]}}